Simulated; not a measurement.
{"formula": "Y2Pt4AlSi3", "space_group": "P-4m2", "property": "Bader charges", "method": {"name": "r²SCAN, with Bader's analysis of the density", "program": "our DFT code", "known_error": "In our tests on over 100 crystals, our DFT code's and VASP's mean charges of an element differed by 0.01 e in the median, and by about 0.3 e at most, in perchlorates, where our DFT code's match a calculation with all the electrons."}, "notes": ["Sites are numbered by element in the order of the structure's list, and are given only where an element's atoms differ by 0.05 e or more.", "A Bader charge is not an oxidation state: in a salt it's usually smaller, and in an alloy it also counts how the atoms share the space.", "Our own script averages the atoms' charges, and gives any maximum of the density on a bond between two like atoms of a non-metal or metalloid to those atoms.", "Electrons between the atoms, as in an electride, count as an atom's unless the density has a maximum there.", "The values leave out spin–orbit coupling."], "structure": {"cell": {"a": 4.151, "c": 10.083}, "sites": [["Y", "2g", 0, 0.5, 0.2492], ["Pt", "1a", 0, 0, 0], ["Pt", "1b", 0.5, 0.5, 0], ["Pt", "2g", 0, 0.5, 0.6342], ["Al", "1c", 0.5, 0.5, 0.5], ["Si", "1d", 0, 0, 0.5], ["Si", "2g", 0, 0.5, 0.868]], "relaxed_in": "r²SCAN", "starting_structure": "a calculated one from the Alexandria database"}, "values": {"mean_charges_e": {"Y": 1.82, "Pt": -2.03, "Al": 2.0, "Si": 0.82}, "charges_of_unlike_sites_e": {"Pt1": -1.35, "Pt2": -1.34, "Pt3": -2.71, "Si1": 0.63, "Si2": 0.92}, "mean_basin_volumes_Å3": {"Y": 14.9, "Pt": 25.3, "Al": 6.0, "Si": 12.3}}, "ground_state": {"method": "r²SCAN", "program": "our DFT code", "energy_above_hull_meV_per_atom": 0, "magnetic_order": "none"}, "run_times": {"this_property": ["Our DFT code, r²SCAN single point with Bader charges (10 atoms, 486 k-points): 42 s on 4 vCPUs (AMD EPYC)."]}}